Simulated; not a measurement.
{"defect": "a vacancy of O", "passivant": "N", "place": "0.1 Å into the amorphous Al₂O₃ from interface 1, amorphous HfO₂ under amorphous Al₂O₃", "stack": "amorphous HfO₂ on amorphous Al₂O₃", "series": ["the passivants of one O vacancy (at O221, a vacancy of O) in a stack of amorphous HfO₂ on amorphous Al₂O₃, by the passivant", "N, at the vacancy that O221 leaves in a stack of amorphous HfO₂ on amorphous Al₂O₃, and in stacks made from the same glass, by the share of Zr among Hf and Zr"], "model": "The clean cell has 250 atoms and is 11.0 × 11.0 Å in the plane. It repeats 12 Å of amorphous HfO₂ and 11 Å of amorphous Al₂O₃, with no vacuum. The periodic stack has 12 Å of amorphous HfO₂ and 11 Å of amorphous Al₂O₃, with two abrupt interfaces and no hydrogen. Both glasses were melted and quenched together, with walls to keep their cations from mixing, on the learned potential NEP89, and then annealed on the learned potential PET-MAD, while a restraint kept the layers from polarising along the normal. This one was chosen from 8 that r²SCAN relaxed, by their energies, gaps, built-in fields and odd coordinations. r²SCAN aged it by keeping whichever of 210 local disturbances lowered it, and relaxed its atoms and its period at a fixed area. It is one model of many possible local structures.", "method": "Plane-wave PAW DFT in our DFT code, with waves that fade out about a cutoff of 510 eV and end at 561, the one k-point (¼, ¼, ¼) and 0.01 eV of Gaussian smearing. The meta-GGA r²SCAN and the screened hybrid HSE06 each relaxed all the atoms, at a fixed lattice. The learned potential PET-MAD, which knows no charge, relaxed 38 starts of the bare defect and 46 with the passivant, and proposed their forms. Rough neutral single points, and then the relaxed states' orbitals, suggested which charges could be stable with the Fermi level between about -0.2 and 5.6 eV on HSE06's scale below. No charge past ±4 was tried, nor past ±2 in a cell that differs from the clean one only by an O atom or an added H. This case is an exception, as its search went on to +5. r²SCAN relaxed the likeliest forms, and any that were built by rule, with the charge +2, +1, 0, −1 or −2 when bare and +5, +4, +3, +2, +1, 0, −1, −2 or −3 with the passivant. In each charge that the bare defect or the passivated one held, it also relaxed any new form among the lowest two that another learned potential found from those forms and 32 or more distortions. For the bare and the passivated defect that search had two rounds, whose starts and forms are counted together, repeats included. The second had more and other distortions, and handed up to twice as many forms to r²SCAN. At the last, a form with another O on the guest's site also counted if the guest was near that site and bonded to that O, or about as near as in the form that it replaced. HSE06 relaxed the lowest of them, and further starts. Each charge's lowest state was then solved again with a free spin and a search for lower electronic states. A charge counts only if it stays at the defect, and its periodic images are removed by this study's own solution of Komsa and Pasquarello's model for layered dielectrics. The single points are only of the charges that HSE06 holds. So small a cell can't show a shallow level. A layer's band edges are calculated apart, in the same functional on a k-mesh, and lined up by the potential at its inner atoms. They are the bulk material's, and lack a thin layer's confinement, though a monolayer's are those of the lone sheet. A crystal's have r²SCAN's shift from spin–orbit coupling, which nothing else has, and a glass's lie in the tails of its bands. No energy has vibrations or temperature.", "known_errors": "Against 10 measured activation energies of H₂'s reaction with dangling bonds and of the H's loss, with zero-point terms, HSE06 was 0.35 eV off on average (16% of their size). That missed our marks, but beat predicting no change between like cases. The others' mean misses were: HISS 0.36 eV (17%), r²SCAN 0.39 eV (18%). At the Si and Ge of a channel, its barriers counted from H₂ in the gas were on average 0.33 eV too low (21%), and its energies to free an H atom 0.48 eV too high (18%). Some of the measured barriers count from H₂ dissolved in the oxide, which could move that first error by 0.1 eV (6%) either way. Those are all in Si, SiGe, SiC or SiO₂, and no other material's, passivant's or step's energy was checked. r²SCAN's anharmonic X–H stretches were on average 2.6% from 12 measured ones, some of them on free surfaces. That failed our check, as it did no better between like cases than predicting no change. Against 10 measured levels of dangling bonds at Si and SiC under SiO₂, HSE06 was 0.58 eV off on average (28% of the gap). That failed our check, as it did no better between like cases than predicting no change. On Si its +1/0 levels were on average 0.31 eV too low (28%), and its 0/−1 levels 0.13 eV too high (12%). Against 46 measured levels of main-group defects in bulk crystals, placed in the middle of such stacks' channels, HSE06 gave a value for 43, and was 0.13 eV off on average (7% of the gap). That missed our marks, but beat predicting no change between like cases. Against 24 measured levels of transition metals placed likewise, HSE06 was 0.18 eV off on average (13% of the gap). That passed our check. Against 9 measured levels in insulators, which are less surely assigned, HSE06 gave a value for 7, and was 0.54 eV off on average (8% of the insulator's calculated gap), mostly too low. That missed our marks, but beat predicting no change between like cases. Against 36 measured valence offsets at insulators, HSE06 was 0.73 eV off on average (36% of their size), mostly too low. That missed our marks, but beat predicting no change between like cases. HSE06's isotropic hyperfine couplings were a median of 22% from 9 measured ones. That missed our marks, but beat predicting no change between like cases. This stack's HSE06 barrier for electrons from amorphous HfO₂ into amorphous Al₂O₃, as a mean over its interfaces, is 0.35 eV (126%) under the difference of their measured barriers on Si, and has the opposite sign, so which side's band edge is the higher is probably wrong here. A 4×4 k-mesh moved r²SCAN's formation energies of seven defects by up to 0.03 eV (about 1%) in a stack on Si that is 12 Å wide, and a Si vacancy's by 0.18 eV (about 5%) in one of 11 Å. The search for forms had one round unless the method says two, and it can miss a lower one, above all in a glass. After one round, a harder search put some charge over 0.1 eV lower in r²SCAN in 18 of 70 random defects, by 0.55 eV on average (19% of those formation energies) and up to 1.3. After two, a third round did so in 8 of 50 others, by 0.47 eV on average (23% of those formation energies) and up to 1.0. A state with fewer than two unpaired electrons had our DFT code's light search for lower electronic states, and its standard one lowered none of 180 such states. In 139 defects, VASP's r²SCAN levels on the same structures differed by 0.02 eV on average (0.8% of the first layer's HSE06 gap). In 73 cases drawn at random, a wider search from another seed found a passivated form over 0.1 eV lower in r²SCAN for 21, by up to 3.44 eV (74% of its binding energy). In 69 cases, VASP's r²SCAN binding energy on the same structures differed by 0.03 eV on average (0.5%).", "notes": ["In HSE06's charge +5 the passivant has left the vacancy's neighbours, and bonds only to O50 and O116. The vacancy has itself moved or spread, so that charge's energies and levels include a rearrangement, which the bare defect's may lack. ", "Where a charge has rebonded, that goes into its binding and reaction energies too.", "In HSE06 the conduction band of amorphous Al₂O₃ reaches into the gap of amorphous HfO₂, to 5.29 eV, so a level or a Fermi level over that lies in that band.", "Bare: In HSE06's charge +2 every held start rebonded, so that the defect left the site at which it was made, or spread into the glass. A level to a charge that stayed includes that rearrangement, which needn't be undone when the carrier returns.", "Bare: In r²SCAN charge +1 lies 1.33 eV lower, by its relaxation alone, once the defect has moved to a site nearby, which isn't counted here.", "Bare: No vacancy was annealed. An ionic glass can close up around an ionised one, so charge +2 may reach lower forms, which would raise its levels. In two bulk cells of amorphous IGZO, anneals gained 0.5 to 0.9 eV, though much of that may have been the glass's own ageing.", "Bare: A level within about 1 eV of an edge of amorphous Al₂O₃ may be that of a carrier which the glass traps by itself, beside the defect.", "Bare: At a level outside the gap of amorphous HfO₂, one of the two charges would in time give its carrier to those bands. It stays at the defect here, since this thin cell's gap is wider or its own atoms hold it.", "With the passivant: In HSE06's charge +4 every held start rebonded, so that the defect left the site at which it was made, or spread into the glass. A level to a charge that stayed includes that rearrangement, which needn't be undone when the carrier returns.", "With the passivant: In HSE06 these atoms have left their sites in the clean stack, by up to 3.3 Å: in charge +5, +3 and +2, Hf2 and O50; in charge −1, Al131. The energies and levels of such a charge include that rearrangement.", "With the passivant: In HSE06's charge −1 the stack has rebonded well beyond the defect, and an atom over 5 Å away has moved by over 1 Å. Its energy and levels include that rearrangement.", "With the passivant: A level within about 1 eV of an edge of amorphous Al₂O₃ may be that of a carrier which the glass traps by itself, beside the defect.", "With the passivant: In charge +5 it lies 1.4 Å into the amorphous Al₂O₃ from interface 1, amorphous HfO₂ under amorphous Al₂O₃.", "With the passivant: In charge +4 it lies 1.4 Å into the amorphous Al₂O₃ from interface 1, amorphous HfO₂ under amorphous Al₂O₃."], "conventions": "Edges, levels and orbitals count from each functional's own valence edge of amorphous HfO₂, where that layer comes nearest to the bare defect. A built-in field makes that edge vary with depth, which moves any energy that changes the charge. A binding energy is what it takes to remove the passivant, and a reaction energy is negative where passivation gives energy off. An energy at an edge or at mid-gap has the Fermi level there in amorphous HfO₂, and each defect in its lowest held charge. Atoms keep their numbers in the clean stack, added ones follow those, and z runs across the layers. Each near atom is at its periodic image nearest the defect, so a bond may cross the cell's edge. An IAO charge is an atom's charge in our DFT code's intrinsic atomic orbitals.", "band_edges_eV": {"HSE06": {"amorphous HfO₂": {"valence": 0.0, "conduction": 5.55}, "amorphous Al₂O₃": {"valence": -0.15, "conduction": 5.29}}, "HISS": {"amorphous HfO₂": {"valence": 0.0, "conduction": 6.36}, "amorphous Al₂O₃": {"valence": -0.23, "conduction": 6.28}}, "TASK": {"amorphous HfO₂": {"valence": 0.0, "conduction": 5.32}, "amorphous Al₂O₃": {"valence": -0.1, "conduction": 6.02}}, "r²SCAN": {"amorphous HfO₂": {"valence": 0.0, "conduction": 4.44}, "amorphous Al₂O₃": {"valence": -0.1, "conduction": 4.28}}}, "binding_energy_eV": {"against a free N atom": {"with both in charge +2": {"HSE06": 1.64, "HISS": 1.51, "r²SCAN": 1.64}, "with both in charge +1": {"HSE06": 5.24, "HISS": 5.14, "r²SCAN": 5.26}, "with both in charge 0": {"HSE06": 6.48, "HISS": 6.63, "r²SCAN": 6.72}, "with both in charge −1": {"HSE06": 9.24, "HISS": 9.22, "r²SCAN": 9.35}, "at the valence edge": {"HSE06": 5.42, "HISS": 6.67, "r²SCAN": 2.91}, "at mid-gap": {"HSE06": 2.9, "HISS": 2.1, "r²SCAN": 3.75}, "at the conduction edge": {"HSE06": 9.21, "HISS": 9.14, "r²SCAN": 9.35}}}, "reaction_energy_at_mid-gap_eV": {"exchanging atoms with N₂ molecules": {"HISS": 2.59}, "from NH₃, giving off 3/2 H₂": {"HSE06": 3.12, "HISS": 3.81}}, "effect on the gap of amorphous HfO₂": {"bare, it has a deep level in the gap, with a charge that has rebonded; with the passivant, it has a deep level in the gap, with a charge that has rebonded, but in charge +5 the passivant has left the vacancy, though the search didn't reach charge +7, which may be lower": ["HSE06", "HISS", "TASK"], "bare, it has a deep level in the gap, with a charge that has rebonded; with the passivant, it has a deep level in the gap, with a charge that has rebonded, though the search didn't reach charge +7, which may be lower": ["r²SCAN"]}, "lowest_held_charges_as_the_Fermi_level_rises_through_that_gap": {"bare": {"HSE06": ["+2", "−1", "−2"], "HISS": ["+2", "−1", "−2"], "TASK": ["+2", "−1", "−2"], "r²SCAN": ["+2", "−1"]}, "passivated": {"HSE06": ["+5", "+4", "+2", "+1", "−1"], "HISS": ["+5", "+4", "+2", "+1", "−1"], "TASK": ["+5", "+4", "+2", "+1", "−1"], "r²SCAN": ["+4", "+2", "+1", "−1"]}}, "charge_transition_levels_eV": {"bare": {"+2/+1, which are never the lowest together in HSE06": {"HSE06": 5.86, "HISS": 6.54, "TASK": 5.95, "r²SCAN": 5.03}, "+2/−1": {"HSE06": 4.89, "HISS": 5.55, "TASK": 4.59, "r²SCAN": 4.09}, "+1/0, which are never the lowest together in HSE06": {"HSE06": 3.93, "HISS": 4.62, "TASK": 3.34, "r²SCAN": 3.17}, "0/−1, which are never the lowest together in HSE06": {"HSE06": 4.88, "HISS": 5.5, "TASK": 4.48, "r²SCAN": 4.06}, "−1/−2": {"HSE06": 5.53, "HISS": 6.28, "TASK": 5.17}}, "passivated": {"+5/+4": {"HSE06": 0.76, "HISS": 1.09, "TASK": 0.03, "r²SCAN": -0.01}, "+4/+3, which are never the lowest together in HSE06": {"HSE06": 1.72, "HISS": 2.36, "TASK": 0.65, "r²SCAN": 0.7}, "+4/+2": {"HSE06": 1.51, "HISS": 2.04, "TASK": 0.63, "r²SCAN": 0.64}, "+3/+2, which are never the lowest together in HSE06": {"HSE06": 1.31, "HISS": 1.71, "TASK": 0.6, "r²SCAN": 0.57}, "+2/+1": {"HSE06": 2.26, "HISS": 2.9, "TASK": 0.91, "r²SCAN": 1.42}, "+1/0, which are never the lowest together in HSE06": {"HSE06": 2.68, "HISS": 3.13, "TASK": 1.87, "r²SCAN": 1.71}, "+1/−1": {"HSE06": 2.4, "HISS": 3.02, "TASK": 1.49, "r²SCAN": 1.57}, "0/−1, which are never the lowest together in HSE06": {"HSE06": 2.13, "HISS": 2.91, "TASK": 1.12, "r²SCAN": 1.43}}}, "agreement_of_the_functionals": {"spread_of_the_binding_energy_at_mid-gap": "1.65 eV, or 57% of HSE06's binding energy", "all_give_the_reaction_with_the_elements_one_sign": true}, "bare_at_mid-gap_in_HSE06": [{"charge": "+2", "net_spin_moment_mu_B": 0, "atoms": [{"atom": "Al123", "bonds_angstrom": {"O188": 1.827, "O100": 1.827, "O50": 1.86, "O116": 1.953, "O201": 2.017}, "iao_charge": 1.27, "iao_charge_in_the_clean_stack": 1.27}, {"atom": "Hf2", "bonds_angstrom": {"O226": 2.001, "O48": 2.004, "O247": 2.014, "O210": 2.057, "O50": 2.117}, "iao_charge": 1.61, "iao_charge_in_the_clean_stack": 1.58}, {"atom": "Hf15", "bonds_angstrom": {"O103": 1.976, "O44": 1.99, "O179": 1.998, "O50": 2.077, "O226": 2.169}, "iao_charge": 1.59, "iao_charge_in_the_clean_stack": 1.58}, {"atom": "Hf17", "bonds_angstrom": {"O197": 2.008, "O201": 2.046, "O85": 2.065, "O210": 2.12, "O81": 2.227, "O93": 2.352}, "iao_charge": 1.67, "iao_charge_in_the_clean_stack": 1.66}, {"atom": "O50", "bonds_angstrom": {"Al123": 1.86, "Hf15": 2.077, "Hf2": 2.117}, "bond_angles_degrees": [98.6, 116.3, 143.1], "iao_charge": -0.81, "iao_charge_in_the_clean_stack": -0.83}, {"atom": "Hf40", "bonds_angstrom": {"O90": 2.054, "O104": 2.054, "O89": 2.077, "O47": 2.102, "O179": 2.201, "O111": 2.243, "O226": 2.729}, "iao_charge": 1.58, "iao_charge_in_the_clean_stack": 1.58}], "distances_across_the_defect_angstrom": {"Hf2–Hf15": 3.18, "Al123–Hf2": 3.38, "Al123–Hf15": 3.74}, "new_bonds_angstrom": {"Hf8–O90": 2.28, "Hf40–O111": 2.24, "O50–Al123": 1.86}, "broken_bonds_angstrom": {"Hf17–O50": 3.42, "Hf40–O50": 4.82}, "largest_move_of_a_host_atom_angstrom": {"within 5 Å": 2.45, "beyond": 0.54}, "included_correction_for_periodic_images_eV": 0.09}], "passivated_in_HSE06": [{"charge": "+5", "net_spin_moment_mu_B": 0, "atoms": [{"atom": "N251", "bonds_angstrom": {"O50": 1.245, "O116": 1.251}, "bond_angles_degrees": [114.3], "iao_charge": 0.4}, {"atom": "Hf2", "bonds_angstrom": {"O247": 2.005, "O118": 2.074, "O238": 2.228, "O88": 2.355}, "iao_charge": 1.63, "iao_charge_in_the_clean_stack": 1.58}, {"atom": "O50", "bonds_angstrom": {"N251": 1.245, "Al123": 1.965, "Hf15": 2.579}, "bond_angles_degrees": [107.8, 115.1, 136.2], "iao_charge": -0.31, "iao_charge_in_the_clean_stack": -0.83}, {"atom": "O210", "bonds_angstrom": {"Hf17": 1.984, "Hf12": 2.009}, "bond_angles_degrees": [118.4], "iao_charge": -0.78, "iao_charge_in_the_clean_stack": -0.76}, {"atom": "Hf8", "bonds_angstrom": {"O213": 1.96, "O77": 1.985, "O103": 2.114, "O90": 2.126, "O41": 2.127, "O226": 2.178}, "iao_charge": 1.52, "iao_charge_in_the_clean_stack": 1.58}, {"atom": "O82", "bonds_angstrom": {"Al131": 1.758, "Hf15": 2.068, "Hf22": 2.183}, "bond_angles_degrees": [106.6, 110.2, 140.4], "iao_charge": -0.84, "iao_charge_in_the_clean_stack": -0.86}, {"atom": "Hf13", "bonds_angstrom": {"O88": 1.967, "O74": 2.016, "O83": 2.017, "O216": 2.113, "O66": 2.173, "O118": 2.336}, "iao_charge": 1.59, "iao_charge_in_the_clean_stack": 1.6}, {"atom": "O44", "bonds_angstrom": {"Al156": 1.747, "Hf15": 1.976, "Hf27": 2.291}, "bond_angles_degrees": [104.3, 105.8, 123.1], "iao_charge": -0.81, "iao_charge_in_the_clean_stack": -0.81}], "new_bonds_angstrom": {"Hf2–O88": 2.36, "Hf2–O118": 2.07, "Hf2–O238": 2.23, "Hf3–O86": 2.31, "Hf6–O79": 2.67, "Hf8–O90": 2.13, "Hf15–O82": 2.07, "Hf22–O53": 2.16, "Hf22–O103": 2.3, "Hf36–O184": 2.27, "Hf40–O111": 2.27, "O50–Al123": 1.96, "O50–N251": 1.24, "O115–Al126": 2.12, "O116–N251": 1.25, "Al131–O244": 1.92}, "broken_bonds_angstrom": {"Hf2–O50": 4.06, "Hf2–O210": 3.98, "Hf8–O82": 3.49, "Hf13–O44": 3.44, "Hf17–O50": 4.1, "Hf31–O99": 3.09, "Hf40–O50": 5.66, "Hf40–O226": 3.21, "O86–Al161": 2.65, "O88–Al124": 3.31, "O96–Al146": 2.71, "O116–Al123": 2.68, "O116–Al152": 2.37}, "largest_move_of_a_host_atom_angstrom": {"within 5 Å": 3.36, "beyond": 0.8}, "localised_orbitals": [{"eV": 1.77, "spin": "both", "filling": 0.0, "share_on_the_near_atoms": 0.96, "largest_shares": {"N251": 0.49, "O50": 0.2, "O116": 0.18}}], "included_correction_for_periodic_images_eV": 1.64}, {"charge": "+4", "net_spin_moment_mu_B": 1, "atoms": [{"atom": "N251", "bonds_angstrom": {"O50": 1.341, "O116": 1.35, "Al131": 2.252}, "bond_angles_degrees": [110.7, 114.4, 119.9], "iao_charge": 0.15}, {"atom": "Hf2", "bonds_angstrom": {"O247": 1.979, "O48": 2.029, "O226": 2.041, "O118": 2.079, "O238": 2.243, "O88": 2.372}, "iao_charge": 1.62, "iao_charge_in_the_clean_stack": 1.58}, {"atom": "O50", "bonds_angstrom": {"N251": 1.341, "Al123": 1.884, "Hf15": 2.372}, "bond_angles_degrees": [110.5, 111.1, 137.2], "iao_charge": -0.46, "iao_charge_in_the_clean_stack": -0.83}, {"atom": "O210", "bonds_angstrom": {"Hf17": 1.981, "Hf12": 2.0}, "bond_angles_degrees": [120.5], "iao_charge": -0.77, "iao_charge_in_the_clean_stack": -0.76}, {"atom": "Hf8", "bonds_angstrom": {"O213": 1.974, "O77": 1.991, "O103": 2.094, "O41": 2.119, "O90": 2.138, "O226": 2.177}, "iao_charge": 1.52, "iao_charge_in_the_clean_stack": 1.58}, {"atom": "O82", "bonds_angstrom": {"Al131": 1.76, "Hf15": 2.041, "Hf22": 2.145}, "bond_angles_degrees": [109.9, 113.4, 135.7], "iao_charge": -0.82, "iao_charge_in_the_clean_stack": -0.86}, {"atom": "Hf13", "bonds_angstrom": {"O88": 1.961, "O74": 2.016, "O83": 2.019, "O216": 2.135, "O66": 2.174, "O118": 2.32}, "iao_charge": 1.58, "iao_charge_in_the_clean_stack": 1.6}, {"atom": "O44", "bonds_angstrom": {"Al156": 1.748, "Hf15": 1.986, "Hf27": 2.266}, "bond_angles_degrees": [105.3, 106.0, 121.6], "iao_charge": -0.81, "iao_charge_in_the_clean_stack": -0.81}], "new_bonds_angstrom": {"Hf2–O88": 2.37, "Hf2–O118": 2.08, "Hf2–O238": 2.24, "Hf3–O86": 2.32, "Hf6–O79": 2.71, "Hf8–O90": 2.14, "Hf15–O82": 2.04, "Hf22–O53": 2.18, "Hf22–O103": 2.3, "Hf36–O184": 2.29, "Hf40–O111": 2.33, "O50–Al123": 1.88, "O50–N251": 1.34, "O115–Al126": 2.11, "O116–N251": 1.35, "Al131–O244": 1.98, "Al131–N251": 2.25}, "broken_bonds_angstrom": {"Hf2–O50": 4.01, "Hf2–O210": 3.98, "Hf8–O82": 3.43, "Hf13–O44": 3.49, "Hf17–O50": 4.1, "Hf31–O99": 3.12, "Hf40–O50": 5.54, "Hf40–O226": 3.18, "O86–Al161": 2.65, "O88–Al124": 3.29, "O96–Al146": 2.75, "O116–Al123": 2.59}, "largest_move_of_a_host_atom_angstrom": {"within 5 Å": 3.31, "beyond": 0.77}, "hirshfeld_spins": {"N251": 0.59, "O50": 0.16, "O116": 0.14}, "hyperfine_couplings_MHz": [{"atom": "N251", "isotope": "N-14", "isotropic": 46.5, "principal_values": [3.2, 5.3, 131.0]}, {"atom": "O50", "isotope": "O-17", "isotropic": -18.8, "principal_values": [-74.4, 7.8, 10.3]}, {"atom": "O116", "isotope": "O-17", "isotropic": -22.7, "principal_values": [-72.7, 1.5, 3.1]}, {"atom": "Al152", "isotope": "Al-27", "isotropic": 13.7, "principal_values": [11.6, 11.8, 17.6]}], "localised_orbitals": [{"eV": -0.09, "spin": "up", "filling": 1.0, "share_on_the_near_atoms": 0.92, "largest_shares": {"N251": 0.44, "O50": 0.19, "O116": 0.18}}, {"eV": 3.6, "spin": "down", "filling": 0.0, "share_on_the_near_atoms": 0.94, "largest_shares": {"N251": 0.55, "O50": 0.14, "O116": 0.13}}], "included_correction_for_periodic_images_eV": 0.92}, {"charge": "+3", "net_spin_moment_mu_B": 0, "atoms": [{"atom": "N251", "bonds_angstrom": {"O50": 1.224, "Al123": 1.958, "Hf15": 2.199}, "bond_angles_degrees": [75.7, 118.1, 166.1], "iao_charge": -0.06}, {"atom": "Hf2", "bonds_angstrom": {"O247": 1.976, "O226": 2.022, "O48": 2.026, "O118": 2.073, "O238": 2.261, "O88": 2.4}, "iao_charge": 1.61, "iao_charge_in_the_clean_stack": 1.58}, {"atom": "O50", "bonds_angstrom": {"N251": 1.224, "Hf15": 2.238, "Hf17": 2.585}, "bond_angles_degrees": [72.3, 115.9, 171.8], "iao_charge": -0.16, "iao_charge_in_the_clean_stack": -0.83}, {"atom": "O210", "bonds_angstrom": {"Hf17": 1.975, "Hf12": 1.975}, "bond_angles_degrees": [140.2], "iao_charge": -0.75, "iao_charge_in_the_clean_stack": -0.76}, {"atom": "Hf8", "bonds_angstrom": {"O213": 1.976, "O77": 1.987, "O41": 2.11, "O103": 2.127, "O226": 2.157, "O90": 2.168}, "iao_charge": 1.52, "iao_charge_in_the_clean_stack": 1.58}, {"atom": "O82", "bonds_angstrom": {"Al131": 1.743, "Hf15": 2.063, "Hf22": 2.243}, "bond_angles_degrees": [103.4, 107.9, 139.5], "iao_charge": -0.84, "iao_charge_in_the_clean_stack": -0.86}, {"atom": "Hf13", "bonds_angstrom": {"O88": 1.968, "O74": 2.015, "O83": 2.022, "O216": 2.126, "O66": 2.21, "O118": 2.333}, "iao_charge": 1.59, "iao_charge_in_the_clean_stack": 1.6}, {"atom": "O44", "bonds_angstrom": {"Al156": 1.756, "Hf15": 1.998, "Hf27": 2.215}, "bond_angles_degrees": [104.3, 104.5, 121.2], "iao_charge": -0.81, "iao_charge_in_the_clean_stack": -0.81}], "new_bonds_angstrom": {"Hf2–O88": 2.4, "Hf2–O118": 2.07, "Hf2–O238": 2.26, "Hf3–O86": 2.42, "Hf6–O79": 2.52, "Hf8–O90": 2.17, "Hf15–O82": 2.06, "Hf15–N251": 2.2, "Hf22–O53": 2.14, "Hf22–O103": 2.25, "Hf40–O111": 2.25, "O50–N251": 1.22, "Al123–N251": 1.96, "Al131–O244": 1.99}, "broken_bonds_angstrom": {"Hf2–O50": 4.17, "Hf2–O210": 4.28, "Hf8–O82": 3.64, "Hf13–O44": 3.39, "Hf17–O93": 3.05, "Hf27–O53": 2.85, "Hf31–O99": 3.14, "Hf40–O50": 4.03, "Hf40–O226": 3.28, "O88–Al124": 3.3}, "largest_move_of_a_host_atom_angstrom": {"within 5 Å": 2.17, "beyond": 0.82}, "localised_orbitals": [{"eV": 2.16, "spin": "both", "filling": 0.0, "share_on_the_near_atoms": 0.98, "largest_shares": {"N251": 0.53, "O50": 0.33}}], "included_correction_for_periodic_images_eV": 0.45}, {"charge": "+2", "net_spin_moment_mu_B": 1, "atoms": [{"atom": "N251", "bonds_angstrom": {"O50": 1.338, "Al123": 1.875, "Hf15": 2.087}, "bond_angles_degrees": [73.9, 120.1, 161.3], "iao_charge": -0.32}, {"atom": "O50", "bonds_angstrom": {"N251": 1.338, "Hf15": 2.144, "Hf17": 2.423}, "bond_angles_degrees": [69.2, 111.7, 176.8], "iao_charge": -0.36, "iao_charge_in_the_clean_stack": -0.83}, {"atom": "Hf2", "bonds_angstrom": {"O247": 1.975, "O226": 2.017, "O48": 2.019, "O118": 2.076, "O238": 2.276, "O88": 2.425}, "iao_charge": 1.61, "iao_charge_in_the_clean_stack": 1.58}, {"atom": "O210", "bonds_angstrom": {"Hf12": 1.958, "Hf17": 1.971}, "bond_angles_degrees": [139.0], "iao_charge": -0.73, "iao_charge_in_the_clean_stack": -0.76}, {"atom": "Hf8", "bonds_angstrom": {"O213": 1.996, "O77": 2.001, "O103": 2.086, "O41": 2.101, "O226": 2.141, "O90": 2.188}, "iao_charge": 1.52, "iao_charge_in_the_clean_stack": 1.58}, {"atom": "O82", "bonds_angstrom": {"Al131": 1.739, "Hf15": 2.126, "Hf22": 2.203}, "bond_angles_degrees": [103.7, 110.6, 136.8], "iao_charge": -0.84, "iao_charge_in_the_clean_stack": -0.86}, {"atom": "Hf13", "bonds_angstrom": {"O88": 1.962, "O74": 2.003, "O83": 2.032, "O216": 2.13, "O66": 2.198, "O118": 2.375}, "iao_charge": 1.58, "iao_charge_in_the_clean_stack": 1.6}, {"atom": "O44", "bonds_angstrom": {"Al156": 1.757, "Hf15": 2.017, "Hf27": 2.194}, "bond_angles_degrees": [104.7, 107.5, 119.9], "iao_charge": -0.82, "iao_charge_in_the_clean_stack": -0.81}], "new_bonds_angstrom": {"Hf2–O88": 2.42, "Hf2–O118": 2.08, "Hf2–O238": 2.28, "Hf6–O79": 2.67, "Hf8–O90": 2.19, "Hf15–O82": 2.13, "Hf15–N251": 2.09, "Hf22–O53": 2.18, "Hf22–O103": 2.23, "Hf40–O111": 2.27, "O50–N251": 1.34, "Al123–N251": 1.88, "Al131–O244": 2.02}, "broken_bonds_angstrom": {"Hf2–O50": 4.24, "Hf2–O210": 4.28, "Hf8–O82": 3.61, "Hf13–O44": 3.4, "Hf17–O93": 3.06, "Hf31–O99": 3.07, "Hf40–O50": 3.93, "Hf40–O226": 3.28, "O88–Al124": 3.32}, "largest_move_of_a_host_atom_angstrom": {"within 5 Å": 2.13, "beyond": 0.77}, "hirshfeld_spins": {"N251": 0.56, "O50": 0.32}, "hyperfine_couplings_MHz": [{"atom": "O50", "isotope": "O-17", "isotropic": -37.4, "principal_values": [-156.1, 19.7, 24.3]}, {"atom": "N251", "isotope": "N-14", "isotropic": 26.4, "principal_values": [-7.8, -6.1, 93.2]}, {"atom": "Al123", "isotope": "Al-27", "isotropic": -20.9, "principal_values": [-22.9, -21.7, -18.1]}, {"atom": "Hf15", "isotope": "Hf-177", "isotropic": -14.1, "principal_values": [-14.9, -14.5, -12.7]}], "localised_orbitals": [{"eV": -0.24, "spin": "up", "filling": 1.0, "share_on_the_near_atoms": 0.77, "largest_shares": {"N251": 0.28, "O50": 0.19, "O210": 0.08, "Hf15": 0.06}}, {"eV": 0.02, "spin": "down", "filling": 1.0, "share_on_the_near_atoms": 0.89, "largest_shares": {"N251": 0.38, "O50": 0.24, "Hf15": 0.08}}, {"eV": 0.6, "spin": "up", "filling": 1.0, "share_on_the_near_atoms": 0.97, "largest_shares": {"N251": 0.5, "O50": 0.33}}, {"eV": 4.21, "spin": "down", "filling": 0.0, "share_on_the_near_atoms": 0.96, "largest_shares": {"N251": 0.49, "O50": 0.28}}], "included_correction_for_periodic_images_eV": 0.12}, {"charge": "+1", "net_spin_moment_mu_B": 0, "atoms": [{"atom": "N251", "bonds_angstrom": {"O50": 1.523, "Al123": 1.922, "Hf2": 2.173, "Hf15": 2.175}, "bond_angles_degrees": [65.1, 74.8, 94.5, 110.5, 119.0, 144.5], "iao_charge": -0.6}, {"atom": "Hf40", "bonds_angstrom": {"O90": 2.041, "O104": 2.06, "O89": 2.108, "O47": 2.112, "O179": 2.145, "O111": 2.362, "O226": 2.576}, "iao_charge": 1.59, "iao_charge_in_the_clean_stack": 1.58}, {"atom": "O50", "bonds_angstrom": {"N251": 1.523, "Hf15": 2.065, "Hf17": 2.23, "Hf2": 2.303}, "bond_angles_degrees": [65.6, 72.9, 93.8, 107.1, 118.5, 158.8], "iao_charge": -0.49, "iao_charge_in_the_clean_stack": -0.83}], "new_bonds_angstrom": {"Hf2–N251": 2.17, "Hf8–O90": 2.34, "Hf15–N251": 2.18, "Hf40–O111": 2.36, "O50–N251": 1.52, "Al123–N251": 1.92}, "broken_bonds_angstrom": {"Hf40–O50": 3.69}, "largest_move_of_a_host_atom_angstrom": {"within 5 Å": 1.03, "beyond": 0.48}, "localised_orbitals": [{"eV": 0.25, "spin": "both", "filling": 1.0, "share_on_the_near_atoms": 0.85, "largest_shares": {"N251": 0.42, "O50": 0.19, "O245": 0.07}}], "included_correction_for_periodic_images_eV": -0.02}, {"charge": "0", "net_spin_moment_mu_B": 1, "atoms": [{"atom": "N251", "bonds_angstrom": {"Al123": 1.873, "Hf2": 2.172, "Hf15": 2.175}, "bond_angles_degrees": [90.5, 115.6, 137.6], "iao_charge": -0.73}], "new_bonds_angstrom": {"Hf2–N251": 2.17, "Hf15–N251": 2.17, "Al123–N251": 1.87}, "largest_move_of_a_host_atom_angstrom": {"within 5 Å": 0.2, "beyond": 0.07}, "hirshfeld_spins": {"N251": 0.72}, "hyperfine_couplings_MHz": [{"atom": "N251", "isotope": "N-14", "isotropic": 24.8, "principal_values": [-13.0, -12.6, 100.0]}, {"atom": "O50", "isotope": "O-17", "isotropic": -23.2, "principal_values": [-57.7, -6.1, -5.8]}, {"atom": "Al123", "isotope": "Al-27", "isotropic": -33.5, "principal_values": [-35.0, -33.6, -32.0]}, {"atom": "O116", "isotope": "O-17", "isotropic": -13.4, "principal_values": [-22.5, -8.9, -8.9]}], "localised_orbitals": [{"eV": 0.04, "spin": "up", "filling": 1.0, "share_on_the_near_atoms": 0.74, "largest_shares": {"N251": 0.3, "O50": 0.17, "O116": 0.17, "O119": 0.06}}, {"eV": 0.15, "spin": "down", "filling": 1.0, "share_on_the_near_atoms": 0.76, "largest_shares": {"N251": 0.49, "O245": 0.09, "O48": 0.07}}, {"eV": 3.5, "spin": "down", "filling": 0.0, "share_on_the_near_atoms": 0.94, "largest_shares": {"N251": 0.62, "O50": 0.1}}], "included_correction_for_periodic_images_eV": 0.0}, {"charge": "−1", "net_spin_moment_mu_B": 0, "atoms": [{"atom": "N251", "bonds_angstrom": {"Al123": 1.875, "Al131": 2.018, "Hf15": 2.126, "Hf2": 2.132}, "bond_angles_degrees": [87.9, 90.6, 109.8, 115.5, 115.5, 130.2]}, {"atom": "Hf8", "bonds_angstrom": {"O213": 2.042, "O77": 2.044, "O41": 2.062, "O103": 2.083, "O226": 2.1, "O90": 2.321}, "iao_charge": 1.57, "iao_charge_in_the_clean_stack": 1.58}, {"atom": "O82", "bonds_angstrom": {"Al131": 1.745, "Hf22": 1.924}, "bond_angles_degrees": [150.9], "iao_charge": -0.82, "iao_charge_in_the_clean_stack": -0.86}, {"atom": "O88", "bonds_angstrom": {"Al124": 1.776, "Al158": 1.927, "Hf13": 2.106}, "bond_angles_degrees": [99.1, 115.0, 138.6], "iao_charge": -0.85, "iao_charge_in_the_clean_stack": -0.86}, {"atom": "Al131", "bonds_angstrom": {"O82": 1.745, "O247": 1.786, "O116": 1.878, "O228": 1.955, "N251": 2.018}, "iao_charge": 1.23, "iao_charge_in_the_clean_stack": 1.29}, {"atom": "O116", "bonds_angstrom": {"Al140": 1.757, "Al152": 1.865, "Al131": 1.878}, "bond_angles_degrees": [95.8, 114.5, 116.9], "iao_charge": -0.9, "iao_charge_in_the_clean_stack": -0.91}, {"atom": "Al123", "bonds_angstrom": {"O188": 1.821, "O201": 1.824, "O100": 1.855, "N251": 1.875}, "bond_angles_degrees": [100.9, 101.6, 105.0, 107.5, 113.1, 125.4], "iao_charge": 1.2, "iao_charge_in_the_clean_stack": 1.27}, {"atom": "Al124", "bonds_angstrom": {"O228": 1.739, "O220": 1.741, "O88": 1.776, "O176": 1.882}, "bond_angles_degrees": [98.3, 103.0, 106.4, 109.1, 114.1, 123.7], "iao_charge": 1.33, "iao_charge_in_the_clean_stack": 1.31}], "new_bonds_angstrom": {"Hf2–N251": 2.13, "Hf8–O90": 2.32, "Hf15–N251": 2.13, "O88–Al158": 1.93, "O115–Al126": 2.1, "O116–Al131": 1.88, "Al123–N251": 1.88, "Al128–O195": 2.11, "Al131–N251": 2.02, "Al133–O232": 1.91}, "broken_bonds_angstrom": {"Hf8–O82": 3.27, "O88–Al131": 3.93, "O116–Al123": 2.56, "Al124–O232": 2.82}, "largest_move_of_a_host_atom_angstrom": {"within 5 Å": 1.61, "beyond": 1.02}, "localised_orbitals": [{"eV": 0.4, "spin": "both", "filling": 1.0, "share_on_the_near_atoms": 0.78, "largest_shares": {"N251": 0.32, "O82": 0.15, "O245": 0.07, "O247": 0.06}}, {"eV": 0.71, "spin": "both", "filling": 1.0, "share_on_the_near_atoms": 0.86, "largest_shares": {"N251": 0.51, "O82": 0.09}}], "included_correction_for_periodic_images_eV": 0.09, "near_atoms_angstrom": {"N251": [0.13, -0.02, 0.02], "Al123": [-0.82, 0.74, 1.45], "Hf15": [-0.62, -1.65], "Al131": [1.91, -0.71, 0.67], "Hf2": [1.21, 1.36, -1.2], "O50": [-0.98, 1.47, -2.06], "O116": [1.32, -0.29, 2.41], "O247": [2.71, 0.79, 0.13], "O201": [-2.28, 1.58, 0.75], "O245": [-2.49, -1.02, 1.07], "O226": [0.85, 0.09, -2.8], "O82": [2.13, -1.92, -0.57], "O100": [0.2, 2.19, 1.98], "O188": [-1.16, -0.08, 3.04], "O210": [0.37, 3.18, -0.8], "O103": [-0.01, -2.32, -2.35], "O208": [-0.95, -2.99, 1.34], "Hf17": [-1.74, 3.03, -0.67], "Al152": [1.59, 1.49, 2.9], "Al158": [-3.79, 0.3, 0.73], "O228": [3.33, -1.42, 1.82], "Al140": [2.3, -1.5, 3.23], "Hf8": [1.4, -1.7, -3.75], "Hf22": [2.33, -3.75, -1.12], "Hf13": [-4.57, -1.76, -1.4], "O41": [2.61, -3.23, -3.11], "O88": [-5.18, -1.01, 0.47], "O90": [0.65, -0.25, -5.41], "O213": [3.09, -0.88, -4.55], "Al124": [5.06, -1.59, 1.96], "O77": [1.05, -3.1, -5.2], "O176": [5.28, -0.78, 3.64], "O220": [5.36, -3.28, 2.3]}}], "higher_forms_with_the_passivant": {"charge +5": {"HSE06": [{"eV_higher": 0.29, "net_spin_moment_mu_B": 0, "new_bonds_angstrom": {"Hf2–O88": 2.34, "Hf2–O118": 2.07, "Hf2–O238": 2.21, "Hf3–O86": 2.3, "Hf6–O79": 2.7, "Hf8–O90": 2.12, "Hf15–O82": 2.04, "Hf22–O53": 2.18, "Hf22–O103": 2.26, "Hf36–O184": 2.26, "Hf40–O111": 2.31, "O50–Al123": 1.94, "O50–N251": 1.27, "O116–N251": 1.23, "Al131–O244": 1.93, "Al152–N251": 2.27}, "broken_bonds_angstrom": {"Hf2–O50": 4.06, "Hf2–O210": 4.03, "Hf8–O82": 3.69, "Hf13–O44": 3.45, "Hf17–O50": 3.94, "Hf31–O99": 3.12, "Hf40–O50": 5.65, "Hf40–O226": 3.26, "O86–Al161": 2.67, "O88–Al124": 3.42, "O96–Al146": 2.86, "O116–Al123": 3.17, "O116–Al152": 3.09}}], "r²SCAN": [{"eV_higher": 0.27, "net_spin_moment_mu_B": 0, "new_bonds_angstrom": {"Hf2–O88": 2.35, "Hf2–O118": 2.06, "Hf2–O238": 2.21, "Hf3–O86": 2.29, "Hf6–O79": 2.63, "Hf8–O90": 2.12, "Hf15–O82": 2.04, "Hf22–O53": 2.19, "Hf22–O103": 2.26, "Hf36–O184": 2.3, "Hf40–O111": 2.33, "O50–Al123": 1.93, "O50–N251": 1.3, "O116–N251": 1.25, "Al131–O244": 1.92, "Al152–N251": 2.24}, "broken_bonds_angstrom": {"Hf2–O50": 4.02, "Hf2–O210": 4.02, "Hf8–O82": 3.7, "Hf13–O44": 3.45, "Hf17–O50": 3.9, "Hf31–O99": 3.09, "Hf40–O50": 5.55, "Hf40–O226": 3.24, "O86–Al161": 2.66, "O88–Al124": 3.42, "O96–Al146": 2.85, "O116–Al123": 3.14, "O116–Al152": 3.05}}, {"eV_higher": 0.92, "net_spin_moment_mu_B": 0, "new_bonds_angstrom": {"Hf2–O88": 2.38, "Hf2–O118": 2.08, "Hf2–O238": 2.25, "Hf3–O86": 2.3, "Hf6–O79": 2.63, "Hf8–O90": 2.13, "Hf15–O82": 2.12, "Hf22–O53": 2.21, "Hf22–O103": 2.26, "Hf36–O184": 2.29, "Hf40–O111": 2.26, "O50–N251": 1.23, "O115–Al126": 2.1, "O116–N251": 1.26, "Al123–N251": 1.96, "Al131–O244": 1.95}, "broken_bonds_angstrom": {"Hf2–O50": 3.6, "Hf2–O210": 4.04, "Hf8–O82": 3.56, "Hf13–O44": 3.44, "Hf17–O50": 3.8, "Hf31–O99": 3.03, "Hf40–O50": 4.97, "Hf40–O226": 3.21, "O86–Al161": 2.66, "O88–Al124": 3.28, "O96–Al146": 2.74, "O116–Al123": 2.95, "O116–Al152": 3.21}}]}, "charge +4": {"HSE06": [{"eV_higher": 0.08, "net_spin_moment_mu_B": 1, "new_bonds_angstrom": {"Hf2–O88": 2.4, "Hf2–O118": 2.07, "Hf2–O238": 2.22, "Hf3–O86": 2.3, "Hf8–O90": 2.14, "Hf15–O82": 2.0, "Hf22–O53": 2.21, "Hf22–O103": 2.25, "Hf36–O184": 2.27, "Hf40–O111": 2.38, "O50–Al123": 1.84, "O50–N251": 1.37, "O116–N251": 1.3, "Al131–O244": 1.98, "Al152–N251": 2.11}, "broken_bonds_angstrom": {"Hf2–O50": 4.06, "Hf2–O210": 4.05, "Hf8–O82": 3.69, "Hf13–O44": 3.5, "Hf17–O50": 3.89, "Hf31–O99": 3.15, "Hf40–O50": 5.53, "Hf40–O226": 3.26, "O86–Al161": 2.68, "O88–Al124": 3.43, "O96–Al146": 2.93, "O116–Al123": 3.01, "O116–Al152": 2.98}}], "r²SCAN": [{"eV_higher": 0.09, "net_spin_moment_mu_B": 1, "new_bonds_angstrom": {"Hf2–O88": 2.42, "Hf2–O118": 2.07, "Hf2–O238": 2.24, "Hf3–O86": 2.29, "Hf6–O79": 2.7, "Hf8–O90": 2.14, "Hf22–O53": 2.24, "Hf22–O103": 2.25, "Hf36–O184": 2.31, "Hf40–O111": 2.4, "O50–Al123": 1.85, "O50–N251": 1.4, "O116–N251": 1.32, "Al131–O244": 1.98, "Al152–N251": 2.12}, "broken_bonds_angstrom": {"Hf2–O50": 4.06, "Hf2–O210": 4.04, "Hf8–O82": 3.69, "Hf13–O44": 3.5, "Hf17–O50": 3.88, "Hf31–O99": 3.12, "Hf40–O50": 5.47, "Hf40–O226": 3.23, "O86–Al161": 2.66, "O88–Al124": 3.43, "O96–Al146": 2.9, "O116–Al123": 3.01, "O116–Al152": 3.0}}]}, "charge +3": {"r²SCAN": [{"eV_higher": 0.35, "net_spin_moment_mu_B": 0, "new_bonds_angstrom": {"Hf2–O88": 2.42, "Hf2–O118": 2.07, "Hf2–O238": 2.3, "Hf3–O86": 2.42, "Hf6–O79": 2.46, "Hf8–O90": 2.17, "Hf15–O82": 2.08, "Hf15–N251": 2.18, "Hf22–O53": 2.17, "Hf22–O103": 2.24, "Hf40–O111": 2.26, "O50–N251": 1.24, "Al123–N251": 1.91, "Al131–O244": 1.98}, "broken_bonds_angstrom": {"Hf2–O50": 3.09, "Hf2–O210": 4.24, "Hf8–O82": 3.67, "Hf13–O44": 3.41, "Hf17–O50": 3.31, "Hf17–O93": 2.93, "Hf31–O99": 3.14, "Hf40–O50": 4.4, "Hf40–O226": 3.27, "O88–Al124": 3.35}}, {"eV_higher": 0.57, "net_spin_moment_mu_B": 0, "new_bonds_angstrom": {"Hf2–O88": 2.41, "Hf2–O118": 2.05, "Hf2–O238": 2.34, "Hf3–O86": 2.55, "Hf6–O79": 2.5, "Hf8–O90": 2.16, "Hf15–O82": 2.06, "Hf17–N251": 2.21, "Hf22–O53": 2.3, "Hf22–O103": 2.2, "Hf40–O111": 2.26, "O50–N251": 1.36, "Al123–N251": 1.89, "Al131–O244": 2.04, "O201–N251": 1.5}, "broken_bonds_angstrom": {"Hf2–O50": 4.37, "Hf2–O210": 4.04, "Hf8–O82": 3.77, "Hf13–O44": 3.53, "Hf17–O50": 2.87, "Hf31–O99": 3.06, "Hf40–O50": 4.27, "Hf40–O226": 3.25, "O88–Al124": 3.45, "Al123–O201": 2.84}}, {"eV_higher": 1.26, "net_spin_moment_mu_B": 0, "new_bonds_angstrom": {"Hf2–N251": 2.74, "Hf8–O50": 2.27, "Hf8–O90": 2.3, "Hf15–N251": 2.23, "Hf40–O111": 2.18, "Al123–N251": 1.99, "O226–N251": 1.25}, "broken_bonds_angstrom": {"Hf2–O226": 3.05, "Hf8–O226": 4.0, "Hf17–O50": 4.58, "Hf40–O226": 5.52}}, {"eV_higher": 1.51, "net_spin_moment_mu_B": 0, "new_bonds_angstrom": {"Hf8–O90": 2.27, "Hf22–O103": 2.78, "Hf40–O111": 2.15, "O50–N251": 1.47, "Al123–N251": 1.95, "O245–N251": 1.58}, "broken_bonds_angstrom": {"Hf8–O82": 2.86, "Hf40–O50": 4.36, "Al159–O245": 2.34}}, {"eV_higher": 2.39, "net_spin_moment_mu_B": 0, "new_bonds_angstrom": {"Hf15–N251": 2.55, "Hf40–O111": 2.13, "Al123–N251": 1.93, "O201–N251": 1.55, "O245–N251": 1.48}, "broken_bonds_angstrom": {"Hf40–O50": 3.79, "Hf40–O226": 3.26}}]}, "charge +2": {"r²SCAN": [{"eV_higher": 0.24, "net_spin_moment_mu_B": 1, "new_bonds_angstrom": {"Hf2–O82": 2.33, "Hf2–O118": 2.07, "Hf2–O238": 2.75, "Hf6–O79": 2.51, "Hf8–O90": 2.19, "Hf15–N251": 2.11, "Hf22–O53": 2.27, "Hf22–O103": 2.3, "Hf40–O111": 2.21, "O50–N251": 1.37, "Al123–N251": 1.93, "Al131–O244": 1.95}, "broken_bonds_angstrom": {"Hf2–O50": 3.97, "Hf2–O210": 4.13, "Hf8–O82": 3.13, "Hf13–O44": 3.31, "Hf17–O93": 2.84, "Hf31–O99": 2.92, "Hf40–O50": 3.89, "Hf40–O226": 2.95}}, {"eV_higher": 0.8, "net_spin_moment_mu_B": 1, "new_bonds_angstrom": {"Hf2–N251": 2.39, "Hf8–O90": 2.31, "Hf15–N251": 2.25, "Hf22–O103": 2.81, "Hf40–O111": 2.2, "O50–N251": 1.38, "Al123–N251": 1.99}, "broken_bonds_angstrom": {"Hf40–O50": 3.95}}, {"eV_higher": 0.87, "net_spin_moment_mu_B": 1, "new_bonds_angstrom": {"Hf2–N251": 2.31, "Hf8–O50": 2.27, "Hf8–O90": 2.35, "Hf15–N251": 2.2, "Hf40–O111": 2.27, "Al123–N251": 1.95, "O226–N251": 1.35}, "broken_bonds_angstrom": {"Hf2–O226": 2.88, "Hf8–O226": 3.94, "Hf17–O50": 4.6, "Hf40–O226": 5.34}}, {"eV_higher": 2.75, "net_spin_moment_mu_B": 1, "new_bonds_angstrom": {"Hf15–N251": 2.37, "Hf40–O111": 2.18, "Al123–N251": 1.87, "O201–N251": 1.49}, "broken_bonds_angstrom": {"Hf40–O50": 3.34, "Hf40–O226": 3.36}}]}, "charge +1": {"r²SCAN": [{"eV_higher": 0.25, "net_spin_moment_mu_B": 0, "new_bonds_angstrom": {"Hf2–N251": 2.18, "Hf8–O50": 2.38, "Hf8–O90": 2.33, "Hf15–N251": 2.12, "Hf22–O53": 2.61, "Hf22–O103": 2.38, "Hf36–O184": 2.54, "Hf40–O111": 2.63, "Al123–N251": 1.89, "Al131–O226": 2.2, "O226–N251": 1.51}, "broken_bonds_angstrom": {"Hf8–O226": 3.71, "Hf13–O44": 3.24, "Hf17–O50": 4.64, "Hf40–O226": 4.83}}, {"eV_higher": 0.45, "net_spin_moment_mu_B": 0, "new_bonds_angstrom": {"Hf2–O100": 2.3, "Hf2–O242": 2.53, "Hf2–N251": 2.12, "Hf6–O79": 2.65, "Hf8–O90": 2.24, "Hf15–O82": 2.26, "Hf15–N251": 2.1, "Hf22–O53": 2.5, "Hf22–O103": 2.27, "O50–N251": 1.54, "Al123–N251": 1.89}, "broken_bonds_angstrom": {"Hf2–O226": 3.5, "Hf8–O82": 3.33, "Hf13–O44": 3.42, "Hf31–O99": 2.93, "Hf40–O50": 3.43}}, {"eV_higher": 0.7, "net_spin_moment_mu_B": 0, "new_bonds_angstrom": {"Hf2–N251": 2.22, "Hf8–O90": 2.27, "Hf15–N251": 2.18, "Hf40–O111": 2.22, "O50–N251": 1.56, "O88–Al158": 1.96, "O115–Al126": 2.1, "O116–Al131": 1.83, "Al123–N251": 1.92, "Al128–O195": 2.13, "Al133–O232": 1.91}, "broken_bonds_angstrom": {"Hf8–O82": 3.34, "Hf40–O50": 3.74, "O88–Al131": 3.52, "O116–Al123": 2.67, "Al124–O232": 2.83}}, {"eV_higher": 0.93, "net_spin_moment_mu_B": 0, "new_bonds_angstrom": {"Hf2–O88": 2.53, "Hf2–O118": 2.07, "Hf2–O238": 2.33, "Hf3–O86": 2.61, "Hf6–O79": 2.56, "Hf8–O90": 2.2, "Hf15–O82": 2.2, "Hf15–N251": 2.0, "Hf22–O53": 2.25, "Hf22–O103": 2.2, "Hf40–O111": 2.34, "O50–N251": 1.53, "Al123–N251": 1.83, "Al131–O244": 2.06}, "broken_bonds_angstrom": {"Hf2–O50": 4.33, "Hf2–O210": 4.21, "Hf8–O82": 3.62, "Hf13–O44": 3.4, "Hf17–O93": 2.99, "Hf31–O99": 3.07, "Hf40–O50": 3.75, "Hf40–O226": 3.2, "O88–Al124": 3.31}}, {"eV_higher": 1.34, "net_spin_moment_mu_B": 2, "new_bonds_angstrom": {"Hf2–N251": 2.57, "Hf15–N251": 2.29, "Hf40–O111": 2.21, "Al123–N251": 1.93}, "broken_bonds_angstrom": {"Hf40–O50": 3.54, "Hf40–O226": 3.21}}, {"eV_higher": 1.79, "net_spin_moment_mu_B": 0, "new_bonds_angstrom": {"Hf2–N251": 2.43, "Hf15–N251": 2.25, "Al123–N251": 1.83, "O201–N251": 1.63}, "broken_bonds_angstrom": {"Hf40–O226": 2.92}}]}, "charge 0": {"r²SCAN": [{"eV_higher": 0.54, "net_spin_moment_mu_B": 1, "new_bonds_angstrom": {"Hf2–N251": 2.19, "Hf8–O90": 2.33, "Hf15–N251": 2.18, "Hf40–O111": 2.82, "O88–Al158": 1.94, "O115–Al126": 2.11, "O116–Al131": 1.85, "Al123–N251": 1.91, "Al128–O195": 2.12, "Al133–O232": 1.91}, "broken_bonds_angstrom": {"Hf8–O82": 3.29, "Hf40–O50": 2.84, "O88–Al131": 3.67, "O116–Al123": 2.61, "Al124–O232": 2.81}}]}, "charge −1": {"HSE06": [{"eV_higher": 0.17, "net_spin_moment_mu_B": 0, "new_bonds_angstrom": {"Hf15–N251": 2.05, "Al123–N251": 1.83}, "broken_bonds_angstrom": {"Hf2–O50": 2.86}}], "r²SCAN": [{"eV_higher": 0.16, "net_spin_moment_mu_B": 0, "new_bonds_angstrom": {"Hf2–N251": 2.04, "Hf15–N251": 2.05, "Al123–N251": 1.83}, "broken_bonds_angstrom": {"Hf2–O50": 2.83}}]}}, "charges_tried_and_not_held_with_the_passivant": {"r²SCAN": {"−2": "an electron lay in the stack's own empty states, wholly or in part", "−3": "an electron lay in the stack's own empty states, wholly or in part"}}, "run_times": ["r²SCAN relaxation in our DFT code, 11 runs (249 to 250 atoms): 68 to 1,061 s each on 16 vCPUs (AMD EPYC, Intel Xeon).", "search of the defect's forms with the learned potential PET-MAD, 4 runs (249 to 250 atoms): 256 to 444 s each on 16 vCPUs (AMD EPYC, Intel Xeon).", "r²SCAN single point with a search for lower states in our DFT code, 5 runs (249 to 250 atoms): 233 to 792 s each on 16 vCPUs (AMD EPYC, Intel Xeon, Intel Xeon 6975P-C).", "r²SCAN rough single points on the proposed forms in our DFT code, 5 runs (249 to 250 atoms): 52 to 242 s each on 16 vCPUs (AMD EPYC, AMD EPYC 9755, Intel Xeon 6975P-C).", "relaxations with a learned potential, and not DFT, 19 runs (249 to 250 atoms): 4 to 20 s each on one shared H100.", "HSE06 relaxation in our DFT code, 4 runs (249 to 250 atoms): 485 to 2,405 s each on 16 vCPUs (AMD EPYC).", "HSE06 single point with a search for lower states in our DFT code (250 atoms): 50 s on one H200.", "HSE06 relaxation in our DFT code, 2 runs (249 atoms): 589 to 700 s each on 32 vCPUs (AMD EPYC).", "HSE06 single point with a search for lower states in our DFT code, 5 runs (249 atoms): 928 to 2,681 s each on 32 vCPUs (AMD EPYC, AMD EPYC 9755, Intel Xeon).", "r²SCAN relaxation in our DFT code, 43 runs (250 atoms): 12 to 38 s each on one H100.", "r²SCAN single point with a search for lower states in our DFT code, 9 runs (250 atoms): 15 to 27 s each on one H100.", "HSE06 relaxation in our DFT code, 10 runs (250 atoms): 20 to 40 s each on one H100.", "HSE06 single point with a search for lower states in our DFT code, 9 runs (250 atoms): 46 to 65 s each on one H100.", "HISS single point with a search for lower states in our DFT code, 5 runs (249 atoms): 851 to 2,491 s each on 32 vCPUs (AMD EPYC, Intel Xeon).", "HISS single point with a search for lower states in our DFT code (250 atoms): 88 s on one H200.", "TASK single point with a search for lower states in our DFT code, 6 runs (249 to 250 atoms): 205 to 1,926 s each on 16 vCPUs (AMD EPYC, Intel Xeon).", "HISS single point with a search for lower states in our DFT code, 7 runs (250 atoms): 61 to 214 s each on one H100.", "TASK single point with a search for lower states in our DFT code, 7 runs (250 atoms): 14 to 23 s each on one H100."]}